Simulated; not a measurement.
{"formula": "CsNdF4", "space_group": "P4/mmm", "property": "refractive index and optical absorption", "method": {"name": "r²SCAN by independent particles, moved to HSE06's gap, without excitons, local fields, phonons or spin–orbit coupling", "program": "our DFT code", "known_error": "We have no test with 4f electrons held in the core, and in our tests on 54 other crystals with direct gaps over 1.2 eV, it missed the refractive index measured below the gap by 3% on average."}, "notes": ["The 4f electrons of Nd are held in the core, so every transition from or to them is missing, and the real crystal can absorb light below these onsets.", "The onsets rest on HSE06's gap, which is too narrow in such halides, and leave out excitons, which lower a real edge and so take back part of that error. In our tests on five, that gap lay from 1.5 eV under the measured edge of absorption to 0.3 above it.", "The remaining notes are on the crystal's structure and ground state.", "Nd is calculated as trivalent, with its 4f electrons held in the core, so their moment and levels are left out. Its PAW file is pslibrary's, regenerated with an added f projector that was set by agreement with VASP.", "The gap in r²SCAN is usually too narrow, but the 4f levels that are left out, above all Pr's and Tb's, can really lie inside a wide gap, and make the real one narrower still."], "caution": "The crystal's structure or ground state is in some doubt; see the notes after the results.", "structure": {"cell": {"a": 4.024, "c": 7.003}, "sites": [["Cs", "1a", 0, 0, 0], ["Nd", "1d", 0.5, 0.5, 0.5], ["F", "4i", 0, 0.5, 0.3134]], "relaxed_in": "r²SCAN", "starting_structure": "a calculated one, made by putting other elements into a structure from the Materials Project or the Crystallography Open Database and relaxing it with the learned potential PET-OMat"}, "values": {"refractive_index_at_long_wavelengths": 1.52, "electronic_permittivity": 2.32, "refractive_index_at_589_nm": 1.53, "refractive_index_at_589_nm_by_polarisation": {"across c": 1.54, "along c": 1.52}, "birefringence_at_long_wavelengths": 0.012, "birefringence_at_589_nm": 0.012, "abbe_number": 88, "onset_of_direct_absorption_at_1_per_μm_eV": 8.42, "onset_above_band_gap_eV": 0.55, "onset_of_direct_absorption_at_10_per_μm_eV": 9.66, "direct_absorption_at_589_nm_per_μm": 0, "efficiency_of_an_ideal_solar_cell_0.5_μm_thick_by_direct_absorption_percent": 0.0}, "ground_state": {"method": "r²SCAN", "program": "our DFT code", "energy_above_hull_meV_per_atom": 32, "magnetic_order_without_4f_moments": "none"}, "notes_on_the_results": {"notes": ["Every transition is moved up by 1.46 eV, which makes the least direct gap 7.94 eV, as in HSE06. The band gap in HSE06 is 7.87 eV, and without phonons nothing is absorbed between the two.", "The transition across r²SCAN's least direct gap, at M, is forbidden or nearly so: its Kane energy 2|p|²/m is under 0.01 eV. The first transition at that point whose mean Kane energy is 1 eV or more lies 2.23 eV higher.", "Direct absorption that is under 1 per μm, but can still matter in a thick piece, begins at the least direct gap of 7.94 eV.", "Some polarisation reaches 1 per μm at 8.31 eV, and at 8.44 eV all of them do, a spread of 0.12 eV. By axis, it is first reached at 8.44 eV across c and 8.31 eV along c.", "Up to 15 eV, the mean ε₂, smoothed by 0.1 eV, has peaks of 3.3 at 11.8 eV and 3.3 at 13.4 eV.", "The remaining notes are on the crystal's structure and ground state.", "The crystal lies 32 meV per atom above another structure of this formula, one from Alexandria in space group Pnma."]}, "run_times": {"this_property": ["Our DFT code, HSE06 single point with band energies (6 atoms, 75 k-points, bands at 6 k-points): 62 s on 16 vCPUs (Intel Xeon).", "Our DFT code, r²SCAN single point with independent-particle optics (6 atoms, 150 k-points, 75-point k-mesh for the optics, 54 bands, k·p interpolation between the k-points): 43 s on 4 vCPUs (Intel Xeon).", "Our DFT code, r²SCAN single point with independent-particle optics (6 atoms, 150 k-points, 1 k-point for the optics, 21 empty bands): 12 s on 4 vCPUs (Intel Xeon).", "Together these used 20 vCPU-minutes."]}}